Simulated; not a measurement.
{"series": "A molecule breaks one of a surface atom's bonds (the proton's relay: none; the surface: β-Si₃N₄(0001) with 6.0 NH₂ and 6.0 NH per nm²; the site: 1; the bond: to OCH₃; the atom's end groups: (OCH₃); the atom's bonds to the solid: 3)", "what_changes": "the etchant", "about": "These values are gathered from the members' own records, and the series may have further members that aren't given here. A pair of members is compared in the methods that have both. The methods disagree on it if two put it in opposite orders, each by more than any stated margin, and it's otherwise too close to tell if one is within that margin. Signs are counted likewise. A percentage is null where the mean size is within the margin. Agreement between methods doesn't show that they're right.", "quantities": [{"quantity": "the barrier from the lowest earlier minimum on the surface to the saddle, in eV", "methods_and_checks": ["Plane-wave PAW DFT on slabs in VASP 6.6.1, with no zero-point terms. A learned potential proposed the structures, r²SCAN+rVV10 converged them, and any other method is a single point on those. Where 17 saddles from the same search were set against experiments, mostly for small molecules on silicon and metals, r²SCAN+rVV10's energy from the gas was off by 0.38 eV on average (70% of their mean size), and too low in 16. Against seven measured activation energies of eliminations from silanes, halodisilanes and germanes in the gas, r²SCAN+rVV10 with zero-point terms was off by 0.18 eV on average (8%), and missed our mark on the changes between like reactions (0.28 eV off, or about 100% of their mean size). On those molecules ωB97M-V (7%) and CCSD(T) (5%) met our marks. The highest step of one atom's removal didn't predict the measured activation energies of eight whole etches of Si and SiO₂, and missed our mark. Three of those, all by halogens or their atoms, had a stage for which no path to a stable product was found, and the other five were off by 0.8 eV on average (about 80%). These checks, and any counts of repeated searches, are from calculations in our DFT code, another code. The quickest 26 of 28 steps that were searched afresh in both codes had the same sort of outcome, though in one a search found only a part of the path. Their r²SCAN+rVV10 barriers and other energies differed by a mean 0.018 eV (under 2%), and by at most 0.05 eV but for two reaction energies (0.13 and 0.28 eV), whose searches probably found different products. The other 2 weren't compared. RPBE has no dispersion term, so can put a state that dispersion binds, as it does a large adsorbed molecule, far too high. The methods' agreement is therefore also counted without it. A value “on a cluster” is a hybrid's on the slab, corrected to the named method on a cluster that is cut from it, and so isn't independent of that hybrid's."], "members": [{"member": "HCl", "note": "Its own record lists a doubt. Its saddle is very loose, or another motion's. In its adsorbed complex a proton is shared or has passed to a base.", "r²SCAN+rVV10": 2.34, "CCSD(T) on a cluster": 2.55, "HSE06-D3(BJ)": 2.41, "rev-vdW-DF2": 2.15, "RPBE": 1.94, "ωB97M-V on a cluster": 2.4}, {"member": "HF", "note": "Its own record lists a doubt.", "r²SCAN+rVV10": 2.02, "CCSD(T) on a cluster": 2.26, "HSE06-D3(BJ)": 2.13, "rev-vdW-DF2": 1.93, "RPBE": 2.08, "ωB97M-V on a cluster": 2.13}, {"member": "H₂O", "note": "Its own record lists a doubt. A proton is held on the way by the surface's own N, so the surface helps this path as a base or a relay would. ", "r²SCAN+rVV10": 2.15, "CCSD(T) on a cluster": 2.34, "HSE06-D3(BJ)": 2.22, "rev-vdW-DF2": 2.02, "RPBE": 2.35, "ωB97M-V on a cluster": 2.27}], "agreement": {"margin": 0.03, "all methods but CCSD(T) on a cluster and RPBE and ωB97M-V on a cluster": {"on_each_member's_sign": {"agree": 3, "disagree": 0}, "on_each_pair's_order": {"agree": 3, "disagree": 0}}, "all methods": {"on_each_member's_sign": {"agree": 3, "disagree": 0}, "on_each_pair's_order": {"agree": 1, "disagree": 2}}, "HSE06-D3(BJ) against r²SCAN+rVV10": {"on_each_member's_sign": {"agree": 3, "disagree": 0}, "on_each_pair's_order": {"agree": 3, "disagree": 0}, "mean_difference": 0.0833, "mean_absolute_difference_as_percent_of_the_mean_size": 3.8, "mean_absolute_difference_in_changes_between_members_as_percent_of_their_mean_size": 12.5}, "rev-vdW-DF2 against r²SCAN+rVV10": {"on_each_member's_sign": {"agree": 3, "disagree": 0}, "on_each_pair's_order": {"agree": 3, "disagree": 0}, "mean_difference": -0.137, "mean_absolute_difference_as_percent_of_the_mean_size": 6.3, "mean_absolute_difference_in_changes_between_members_as_percent_of_their_mean_size": 31.2}, "CCSD(T) on a cluster against r²SCAN+rVV10": {"on_each_member's_sign": {"agree": 3, "disagree": 0}, "on_each_pair's_order": {"agree": 3, "disagree": 0}, "mean_difference": 0.213, "mean_absolute_difference_as_percent_of_the_mean_size": 9.8, "mean_absolute_difference_in_changes_between_members_as_percent_of_their_mean_size": 15.6}, "RPBE against r²SCAN+rVV10": {"on_each_member's_sign": {"agree": 3, "disagree": 0}, "on_each_pair's_order": {"agree": 1, "disagree": 2}, "mean_difference": -0.0467, "mean_absolute_difference_as_percent_of_the_mean_size": 10.1, "mean_absolute_difference_in_changes_between_members_as_percent_of_their_mean_size": 187.5}, "ωB97M-V on a cluster against r²SCAN+rVV10": {"on_each_member's_sign": {"agree": 3, "disagree": 0}, "on_each_pair's_order": {"agree": 3, "disagree": 0}, "mean_difference": 0.0967, "mean_absolute_difference_as_percent_of_the_mean_size": 4.5, "mean_absolute_difference_in_changes_between_members_as_percent_of_their_mean_size": 18.8}}}, {"quantity": "the largest rise on the whole way from the reactants to the products, any desorption included, in eV", "methods_and_checks": ["Plane-wave PAW DFT on slabs in VASP 6.6.1, with no zero-point terms. A learned potential proposed the structures, r²SCAN+rVV10 converged them, and any other method is a single point on those. Where 17 saddles from the same search were set against experiments, mostly for small molecules on silicon and metals, r²SCAN+rVV10's energy from the gas was off by 0.38 eV on average (70% of their mean size), and too low in 16. Against seven measured activation energies of eliminations from silanes, halodisilanes and germanes in the gas, r²SCAN+rVV10 with zero-point terms was off by 0.18 eV on average (8%), and missed our mark on the changes between like reactions (0.28 eV off, or about 100% of their mean size). On those molecules ωB97M-V (7%) and CCSD(T) (5%) met our marks. The highest step of one atom's removal didn't predict the measured activation energies of eight whole etches of Si and SiO₂, and missed our mark. Three of those, all by halogens or their atoms, had a stage for which no path to a stable product was found, and the other five were off by 0.8 eV on average (about 80%). These checks, and any counts of repeated searches, are from calculations in our DFT code, another code. The quickest 26 of 28 steps that were searched afresh in both codes had the same sort of outcome, though in one a search found only a part of the path. Their r²SCAN+rVV10 barriers and other energies differed by a mean 0.018 eV (under 2%), and by at most 0.05 eV but for two reaction energies (0.13 and 0.28 eV), whose searches probably found different products. The other 2 weren't compared. RPBE has no dispersion term, so can put a state that dispersion binds, as it does a large adsorbed molecule, far too high. The methods' agreement is therefore also counted without it. A value “on a cluster” is a hybrid's on the slab, corrected to the named method on a cluster that is cut from it, and so isn't independent of that hybrid's."], "members": [{"member": "HCl", "note": "Its own record lists a doubt. Its saddle is very loose, or another motion's. In its adsorbed complex a proton is shared or has passed to a base.", "r²SCAN+rVV10": 2.34, "CCSD(T) on a cluster": 2.55, "HSE06-D3(BJ)": 2.41, "rev-vdW-DF2": 2.15, "RPBE": 1.94, "ωB97M-V on a cluster": 2.4}, {"member": "HF", "note": "Its own record lists a doubt.", "r²SCAN+rVV10": 2.02, "CCSD(T) on a cluster": 2.26, "HSE06-D3(BJ)": 2.13, "rev-vdW-DF2": 1.93, "RPBE": 2.08, "ωB97M-V on a cluster": 2.13}, {"member": "H₂O", "note": "Its own record lists a doubt. A proton is held on the way by the surface's own N, so the surface helps this path as a base or a relay would. ", "r²SCAN+rVV10": 2.15, "CCSD(T) on a cluster": 2.34, "HSE06-D3(BJ)": 2.22, "rev-vdW-DF2": 2.02, "RPBE": 2.35, "ωB97M-V on a cluster": 2.27}], "agreement": {"margin": 0.03, "all methods but CCSD(T) on a cluster and RPBE and ωB97M-V on a cluster": {"on_each_member's_sign": {"agree": 3, "disagree": 0}, "on_each_pair's_order": {"agree": 3, "disagree": 0}}, "all methods": {"on_each_member's_sign": {"agree": 3, "disagree": 0}, "on_each_pair's_order": {"agree": 1, "disagree": 2}}, "HSE06-D3(BJ) against r²SCAN+rVV10": {"on_each_member's_sign": {"agree": 3, "disagree": 0}, "on_each_pair's_order": {"agree": 3, "disagree": 0}, "mean_difference": 0.0833, "mean_absolute_difference_as_percent_of_the_mean_size": 3.8, "mean_absolute_difference_in_changes_between_members_as_percent_of_their_mean_size": 12.5}, "rev-vdW-DF2 against r²SCAN+rVV10": {"on_each_member's_sign": {"agree": 3, "disagree": 0}, "on_each_pair's_order": {"agree": 3, "disagree": 0}, "mean_difference": -0.137, "mean_absolute_difference_as_percent_of_the_mean_size": 6.3, "mean_absolute_difference_in_changes_between_members_as_percent_of_their_mean_size": 31.2}, "CCSD(T) on a cluster against r²SCAN+rVV10": {"on_each_member's_sign": {"agree": 3, "disagree": 0}, "on_each_pair's_order": {"agree": 3, "disagree": 0}, "mean_difference": 0.213, "mean_absolute_difference_as_percent_of_the_mean_size": 9.8, "mean_absolute_difference_in_changes_between_members_as_percent_of_their_mean_size": 15.6}, "RPBE against r²SCAN+rVV10": {"on_each_member's_sign": {"agree": 3, "disagree": 0}, "on_each_pair's_order": {"agree": 1, "disagree": 2}, "mean_difference": -0.0467, "mean_absolute_difference_as_percent_of_the_mean_size": 10.1, "mean_absolute_difference_in_changes_between_members_as_percent_of_their_mean_size": 187.5}, "ωB97M-V on a cluster against r²SCAN+rVV10": {"on_each_member's_sign": {"agree": 3, "disagree": 0}, "on_each_pair's_order": {"agree": 3, "disagree": 0}, "mean_difference": 0.0967, "mean_absolute_difference_as_percent_of_the_mean_size": 4.5, "mean_absolute_difference_in_changes_between_members_as_percent_of_their_mean_size": 18.8}}}, {"quantity": "the saddle's energy from the gas, in eV", "methods_and_checks": ["Plane-wave PAW DFT on slabs in VASP 6.6.1, with no zero-point terms. A learned potential proposed the structures, r²SCAN+rVV10 converged them, and any other method is a single point on those. Where 17 saddles from the same search were set against experiments, mostly for small molecules on silicon and metals, r²SCAN+rVV10's energy from the gas was off by 0.38 eV on average (70% of their mean size), and too low in 16. Against seven measured activation energies of eliminations from silanes, halodisilanes and germanes in the gas, r²SCAN+rVV10 with zero-point terms was off by 0.18 eV on average (8%), and missed our mark on the changes between like reactions (0.28 eV off, or about 100% of their mean size). On those molecules ωB97M-V (7%) and CCSD(T) (5%) met our marks. The highest step of one atom's removal didn't predict the measured activation energies of eight whole etches of Si and SiO₂, and missed our mark. Three of those, all by halogens or their atoms, had a stage for which no path to a stable product was found, and the other five were off by 0.8 eV on average (about 80%). These checks, and any counts of repeated searches, are from calculations in our DFT code, another code. The quickest 26 of 28 steps that were searched afresh in both codes had the same sort of outcome, though in one a search found only a part of the path. Their r²SCAN+rVV10 barriers and other energies differed by a mean 0.018 eV (under 2%), and by at most 0.05 eV but for two reaction energies (0.13 and 0.28 eV), whose searches probably found different products. The other 2 weren't compared. RPBE has no dispersion term, so can put a state that dispersion binds, as it does a large adsorbed molecule, far too high. The methods' agreement is therefore also counted without it. A value “on a cluster” is a hybrid's on the slab, corrected to the named method on a cluster that is cut from it, and so isn't independent of that hybrid's."], "members": [{"member": "HCl", "note": "Its own record lists a doubt. Its saddle is very loose, or another motion's. In its adsorbed complex a proton is shared or has passed to a base.", "r²SCAN+rVV10": 1.25, "CCSD(T) on a cluster": 1.61, "HSE06-D3(BJ)": 1.3, "rev-vdW-DF2": 1.14, "RPBE": 1.37, "ωB97M-V on a cluster": 1.41}, {"member": "HF", "note": "Its own record lists a doubt.", "r²SCAN+rVV10": 1.17, "CCSD(T) on a cluster": 1.49, "HSE06-D3(BJ)": 1.37, "rev-vdW-DF2": 1.12, "RPBE": 1.54, "ωB97M-V on a cluster": 1.35}, {"member": "H₂O", "note": "Its own record lists a doubt. A proton is held on the way by the surface's own N, so the surface helps this path as a base or a relay would. ", "r²SCAN+rVV10": 1.61, "CCSD(T) on a cluster": 1.87, "HSE06-D3(BJ)": 1.75, "rev-vdW-DF2": 1.54, "RPBE": 2.22, "ωB97M-V on a cluster": 1.79}], "agreement": {"margin": 0.03, "all methods but CCSD(T) on a cluster and RPBE and ωB97M-V on a cluster": {"on_each_member's_sign": {"agree": 3, "disagree": 0}, "on_each_pair's_order": {"agree": 2, "disagree": 1}}, "all methods": {"on_each_member's_sign": {"agree": 3, "disagree": 0}, "on_each_pair's_order": {"agree": 2, "disagree": 1}}, "HSE06-D3(BJ) against r²SCAN+rVV10": {"on_each_member's_sign": {"agree": 3, "disagree": 0}, "on_each_pair's_order": {"agree": 2, "disagree": 1}, "mean_difference": 0.13, "mean_absolute_difference_as_percent_of_the_mean_size": 9.7, "mean_absolute_difference_in_changes_between_members_as_percent_of_their_mean_size": 34.1}, "rev-vdW-DF2 against r²SCAN+rVV10": {"on_each_member's_sign": {"agree": 3, "disagree": 0}, "on_each_pair's_order": {"agree": 2, "disagree": 0, "too_close_to_tell": 1}, "mean_difference": -0.0767, "mean_absolute_difference_as_percent_of_the_mean_size": 5.7, "mean_absolute_difference_in_changes_between_members_as_percent_of_their_mean_size": 13.6}, "CCSD(T) on a cluster against r²SCAN+rVV10": {"on_each_member's_sign": {"agree": 3, "disagree": 0}, "on_each_pair's_order": {"agree": 3, "disagree": 0}, "mean_difference": 0.313, "mean_absolute_difference_as_percent_of_the_mean_size": 23.3, "mean_absolute_difference_in_changes_between_members_as_percent_of_their_mean_size": 22.7}, "RPBE against r²SCAN+rVV10": {"on_each_member's_sign": {"agree": 3, "disagree": 0}, "on_each_pair's_order": {"agree": 2, "disagree": 1}, "mean_difference": 0.367, "mean_absolute_difference_as_percent_of_the_mean_size": 27.3, "mean_absolute_difference_in_changes_between_members_as_percent_of_their_mean_size": 111.4}, "ωB97M-V on a cluster against r²SCAN+rVV10": {"on_each_member's_sign": {"agree": 3, "disagree": 0}, "on_each_pair's_order": {"agree": 3, "disagree": 0}, "mean_difference": 0.173, "mean_absolute_difference_as_percent_of_the_mean_size": 12.9, "mean_absolute_difference_in_changes_between_members_as_percent_of_their_mean_size": 4.5}}}, {"quantity": "the adsorption energy, in eV", "methods_and_checks": ["Plane-wave PAW DFT on slabs in VASP 6.6.1, with no zero-point terms. A learned potential proposed the structures, r²SCAN+rVV10 converged them, and any other method is a single point on those. Where 17 saddles from the same search were set against experiments, mostly for small molecules on silicon and metals, r²SCAN+rVV10's energy from the gas was off by 0.38 eV on average (70% of their mean size), and too low in 16. Against seven measured activation energies of eliminations from silanes, halodisilanes and germanes in the gas, r²SCAN+rVV10 with zero-point terms was off by 0.18 eV on average (8%), and missed our mark on the changes between like reactions (0.28 eV off, or about 100% of their mean size). On those molecules ωB97M-V (7%) and CCSD(T) (5%) met our marks. The highest step of one atom's removal didn't predict the measured activation energies of eight whole etches of Si and SiO₂, and missed our mark. Three of those, all by halogens or their atoms, had a stage for which no path to a stable product was found, and the other five were off by 0.8 eV on average (about 80%). These checks, and any counts of repeated searches, are from calculations in our DFT code, another code. The quickest 26 of 28 steps that were searched afresh in both codes had the same sort of outcome, though in one a search found only a part of the path. Their r²SCAN+rVV10 barriers and other energies differed by a mean 0.018 eV (under 2%), and by at most 0.05 eV but for two reaction energies (0.13 and 0.28 eV), whose searches probably found different products. The other 2 weren't compared. RPBE has no dispersion term, so can put a state that dispersion binds, as it does a large adsorbed molecule, far too high. The methods' agreement is therefore also counted without it. A value “on a cluster” is a hybrid's on the slab, corrected to the named method on a cluster that is cut from it, and so isn't independent of that hybrid's."], "members": [{"member": "HCl", "note": "Its own record lists a doubt. In its adsorbed complex a proton is shared or has passed to a base.", "r²SCAN+rVV10": -1.09, "CCSD(T) on a cluster": -0.94, "HSE06-D3(BJ)": -1.1, "rev-vdW-DF2": -1.01, "RPBE": -0.57, "ωB97M-V on a cluster": -0.99}, {"member": "HF", "note": "Its own record lists a doubt.", "r²SCAN+rVV10": -0.86, "CCSD(T) on a cluster": -0.77, "HSE06-D3(BJ)": -0.76, "rev-vdW-DF2": -0.81, "RPBE": -0.54, "ωB97M-V on a cluster": -0.79}, {"member": "H₂O", "note": "Its own record lists a doubt.", "r²SCAN+rVV10": -0.53, "CCSD(T) on a cluster": -0.47, "HSE06-D3(BJ)": -0.48, "rev-vdW-DF2": -0.48, "RPBE": -0.13, "ωB97M-V on a cluster": -0.48}], "agreement": {"margin": 0.03, "all methods but CCSD(T) on a cluster and RPBE and ωB97M-V on a cluster": {"on_each_member's_sign": {"agree": 3, "disagree": 0}, "on_each_pair's_order": {"agree": 3, "disagree": 0}}, "all methods": {"on_each_member's_sign": {"agree": 3, "disagree": 0}, "on_each_pair's_order": {"agree": 2, "disagree": 0, "too_close_to_tell": 1}}, "HSE06-D3(BJ) against r²SCAN+rVV10": {"on_each_member's_sign": {"agree": 3, "disagree": 0}, "on_each_pair's_order": {"agree": 3, "disagree": 0}, "mean_difference": 0.0467, "mean_absolute_difference_as_percent_of_the_mean_size": 6.5, "mean_absolute_difference_in_changes_between_members_as_percent_of_their_mean_size": 19.6}, "rev-vdW-DF2 against r²SCAN+rVV10": {"on_each_member's_sign": {"agree": 3, "disagree": 0}, "on_each_pair's_order": {"agree": 3, "disagree": 0}, "mean_difference": 0.06, "mean_absolute_difference_as_percent_of_the_mean_size": 7.3, "mean_absolute_difference_in_changes_between_members_as_percent_of_their_mean_size": 5.4}, "CCSD(T) on a cluster against r²SCAN+rVV10": {"on_each_member's_sign": {"agree": 3, "disagree": 0}, "on_each_pair's_order": {"agree": 3, "disagree": 0}, "mean_difference": 0.1, "mean_absolute_difference_as_percent_of_the_mean_size": 12.1, "mean_absolute_difference_in_changes_between_members_as_percent_of_their_mean_size": 16.1}, "RPBE against r²SCAN+rVV10": {"on_each_member's_sign": {"agree": 3, "disagree": 0}, "on_each_pair's_order": {"agree": 2, "disagree": 0, "too_close_to_tell": 1}, "mean_difference": 0.413, "mean_absolute_difference_as_percent_of_the_mean_size": 50.0, "mean_absolute_difference_in_changes_between_members_as_percent_of_their_mean_size": 35.7}, "ωB97M-V on a cluster against r²SCAN+rVV10": {"on_each_member's_sign": {"agree": 3, "disagree": 0}, "on_each_pair's_order": {"agree": 3, "disagree": 0}, "mean_difference": 0.0733, "mean_absolute_difference_as_percent_of_the_mean_size": 8.9, "mean_absolute_difference_in_changes_between_members_as_percent_of_their_mean_size": 8.9}}}, {"quantity": "the reaction energy, in eV", "methods_and_checks": ["Plane-wave PAW DFT on slabs in VASP 6.6.1, with no zero-point terms. A learned potential proposed the structures, r²SCAN+rVV10 converged them, and any other method is a single point on those. Where 17 saddles from the same search were set against experiments, mostly for small molecules on silicon and metals, r²SCAN+rVV10's energy from the gas was off by 0.38 eV on average (70% of their mean size), and too low in 16. Against seven measured activation energies of eliminations from silanes, halodisilanes and germanes in the gas, r²SCAN+rVV10 with zero-point terms was off by 0.18 eV on average (8%), and missed our mark on the changes between like reactions (0.28 eV off, or about 100% of their mean size). On those molecules ωB97M-V (7%) and CCSD(T) (5%) met our marks. The highest step of one atom's removal didn't predict the measured activation energies of eight whole etches of Si and SiO₂, and missed our mark. Three of those, all by halogens or their atoms, had a stage for which no path to a stable product was found, and the other five were off by 0.8 eV on average (about 80%). These checks, and any counts of repeated searches, are from calculations in our DFT code, another code. The quickest 26 of 28 steps that were searched afresh in both codes had the same sort of outcome, though in one a search found only a part of the path. Their r²SCAN+rVV10 barriers and other energies differed by a mean 0.018 eV (under 2%), and by at most 0.05 eV but for two reaction energies (0.13 and 0.28 eV), whose searches probably found different products. The other 2 weren't compared. RPBE has no dispersion term, so can put a state that dispersion binds, as it does a large adsorbed molecule, far too high. The methods' agreement is therefore also counted without it. A value “on a cluster” is a hybrid's on the slab, corrected to the named method on a cluster that is cut from it, and so isn't independent of that hybrid's."], "members": [{"member": "HCl", "note": "Its own record lists a doubt. In its adsorbed complex a proton is shared or has passed to a base.", "r²SCAN+rVV10": 0.09, "CCSD(T) on a cluster": 0.11, "HSE06-D3(BJ)": -0.01, "rev-vdW-DF2": 0.05, "RPBE": -0.2, "ωB97M-V on a cluster": 0.06}, {"member": "HF", "note": "Its own record lists a doubt.", "r²SCAN+rVV10": -0.49, "CCSD(T) on a cluster": -0.42, "HSE06-D3(BJ)": -0.42, "rev-vdW-DF2": -0.45, "RPBE": -0.87, "ωB97M-V on a cluster": -0.43}, {"member": "H₂O", "note": "Its own record lists a doubt.", "r²SCAN+rVV10": -0.21, "CCSD(T) on a cluster": -0.18, "HSE06-D3(BJ)": -0.21, "rev-vdW-DF2": -0.22, "RPBE": -0.49, "ωB97M-V on a cluster": -0.17}], "agreement": {"margin": 0.03, "all methods but CCSD(T) on a cluster and RPBE and ωB97M-V on a cluster": {"on_each_member's_sign": {"agree": 2, "disagree": 0, "too_close_to_tell": 1}, "on_each_pair's_order": {"agree": 3, "disagree": 0}}, "all methods": {"on_each_member's_sign": {"agree": 2, "disagree": 1}, "on_each_pair's_order": {"agree": 3, "disagree": 0}}, "HSE06-D3(BJ) against r²SCAN+rVV10": {"on_each_member's_sign": {"agree": 2, "disagree": 0, "too_close_to_tell": 1}, "on_each_pair's_order": {"agree": 3, "disagree": 0}, "mean_difference": -0.01, "mean_absolute_difference_as_percent_of_the_mean_size": 21.5, "mean_absolute_difference_in_changes_between_members_as_percent_of_their_mean_size": 29.3}, "rev-vdW-DF2 against r²SCAN+rVV10": {"on_each_member's_sign": {"agree": 3, "disagree": 0}, "on_each_pair's_order": {"agree": 3, "disagree": 0}, "mean_difference": -0.00333, "mean_absolute_difference_as_percent_of_the_mean_size": 11.4, "mean_absolute_difference_in_changes_between_members_as_percent_of_their_mean_size": 13.8}, "CCSD(T) on a cluster against r²SCAN+rVV10": {"on_each_member's_sign": {"agree": 3, "disagree": 0}, "on_each_pair's_order": {"agree": 3, "disagree": 0}, "mean_difference": 0.04, "mean_absolute_difference_as_percent_of_the_mean_size": 15.2, "mean_absolute_difference_in_changes_between_members_as_percent_of_their_mean_size": 8.6}, "RPBE against r²SCAN+rVV10": {"on_each_member's_sign": {"agree": 2, "disagree": 1}, "on_each_pair's_order": {"agree": 3, "disagree": 0}, "mean_difference": -0.317, "mean_absolute_difference_as_percent_of_the_mean_size": 120.3, "mean_absolute_difference_in_changes_between_members_as_percent_of_their_mean_size": 17.2}, "ωB97M-V on a cluster against r²SCAN+rVV10": {"on_each_member's_sign": {"agree": 3, "disagree": 0}, "on_each_pair's_order": {"agree": 3, "disagree": 0}, "mean_difference": 0.0233, "mean_absolute_difference_as_percent_of_the_mean_size": 16.5, "mean_absolute_difference_in_changes_between_members_as_percent_of_their_mean_size": 15.5}}}]}